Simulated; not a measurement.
{"formula": "Sr2GaSnP", "space_group": "P2_1/m", "property": "Mössbauer parameters", "of": {"nucleus": "119Sn"}, "method": {"name": "r²SCAN+rVV10", "program": "dft", "known_error": "In our tests its isomer shifts missed 27 measured ones by 0.12 mm/s on average, and its splittings were typically a quarter off, and too large for tin(II)."}, "notes": ["The parameters are for atoms at rest. Velocities are for the γ ray of 23.87 keV. The splitting has the sign of eQVzz, for the excited level's tabulated quadrupole moment Q of −132 mb (Stone, IAEA, INDC(NDS)-0833, 2021).", "The isomer shift is against CaSnO₃ or SnO₂, from the density at the nucleus by a straight line that is fitted to the measured shifts of 27 sites. How well it ranks similar crystals hasn't been tested.", "Spin–orbit coupling is left out, which can move the gradients at and beside Sn. In our tests it moved some heavy elements' by next to nothing, and Bi's in Bi₂Se₃ by over half.", "Where the asymmetry is near 1, the signs and Vzz's axis say little."], "caution": "The crystal's structure or ground state is in some doubt; see the notes after the results.", "structure": {"cell": {"a": 7.545, "b": 4.436, "c": 9.448, "beta": 107.2}, "sites": [["Sr", "2e", 0.1908, 0.25, 0.3956], ["Sr", "2e", 0.2323, 0.25, 0.9743], ["Ga", "2e", 0.5151, 0.25, 0.7381], ["Sn", "2e", 0.6882, 0.25, 0.3001], ["P", "2e", 0.8304, 0.25, 0.8244]], "relaxed_in": "r²SCAN+rVV10", "starting_structure": "a calculated one from the Open Quantum Materials Database"}, "values": {"sites": {"Sn": {"isomer_shift_mm_per_s": 1.96, "quadrupole_splitting_mm_per_s": -0.61, "Vzz_1e21_V_per_m2": 6.45, "asymmetry": 0.93, "Vzz_axis": "along b"}}}, "ground_state": {"method": "r²SCAN+rVV10", "program": "dft", "energy_above_hull_meV_per_atom": 22, "magnetic_order": "none"}, "notes_on_the_results": {"notes": ["By Löwdin's projections, Sn's valence shell holds 1.31 s and 3.02 p electrons, of which the p orbital along the axis of Vzz holds 0.87 electrons, and the two across it 1.08 each on average. These counts move charge from anions to cations, so they compare only between sites with like neighbours, and to about 0.03 electron. In our tests such counts followed large changes of a gradient, but not always those of about 10%. In a few test crystals an s electron was worth about +3.6 mm/s of shift, and a p electron −0.4.", "The remaining notes are on the crystal's structure and ground state.", "The ground state's bands, in r²SCAN+rVV10, touch or overlap only slightly, and that functional can close a real gap."]}, "run_times": {"this_property": ["r²SCAN+rVV10 single point with electric field gradients, 2 runs (10 atoms): 22 s (616 k-points) and 42 s (1,248 k-points) on 16 vCPUs (AMD EPYC).", "r²SCAN+rVV10 single point (10 atoms, 288 k-points): 21 s on 16 vCPUs (AMD EPYC).", "Together these used 23 vCPU-minutes."]}}